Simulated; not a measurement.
{"formula": "NiZn2Al6", "space_group": "P-62m", "property": "optical response and colour of a metal", "method": {"name": "r²SCAN", "program": "dft", "known_error": "In our tests on 21 metals, its reflectance near 633 nm missed the measured one by 4 percentage points in the median, but by 19 to 28 in copper, TiN and AuAl₂, and in an earlier test by 38 in VN."}, "notes": ["The spectrum is that of independent particles, without local fields or spin–orbit coupling. The free electrons' damping isn't calculated, but taken as 0.1 eV. The transitions between bands are smeared by 0.1 eV, and their lifetimes, which would smooth peaks and dips, are left out.", "A reflectance is a flat surface's at normal incidence, and the colour is that of its mirror reflection in daylight. They and ε are means over polarisations. The film is free-standing and has that mean ε, and the sunlight is AM1.5G. The sphere is far smaller than the wavelength, and a value for a range is a mean over photon energy.", "The lowest plasmon is taken as the first energy at which ε₁ rises through zero with an ε₂ under 2, or under 5 if that zero is sharp. The strongest peak of energy loss can lie far higher. Over 8 eV ε₁ often grazes zero, so the plasmon can be many eV wide, and another zero could have counted. Its energy hasn't been tested against measurement."], "structure": {"cell": {"a": 6.887, "c": 3.289}, "sites": [["Ni", "1a", 0, 0, 0], ["Zn", "2d", "1/3", "2/3", 0.5], ["Al", "3f", 0.3701, 0, 0], ["Al", "3g", 0.7391, 0, 0.5]], "relaxed_in": "r²SCAN", "starting_structure": "a calculated one from the Alexandria database"}, "values": {"unscreened_plasma_energy_of_free_electrons_eV": 7.27, "least_unscreened_plasma_energy_over_polarisations_eV": 5.78, "polarisation_of_plasmon_and_onset": "along c", "lowest_plasmon_eV": 15.85, "interband_onset_eV": null, "reflectance_percent": {"450 nm": 79, "550 nm": 72, "633 nm": 75, "650 nm": 75}, "permittivity_at_633_nm": {"ε1": -20, "ε2": 43}, "interband_ε2": {"0.5 eV": 46, "0.75 eV": 43, "1 eV": 37, "1.25 eV": 49, "1.5 eV": 56, "2 eV": 40, "3 eV": 18, "5 eV": 3.6}, "plasmonic_quality_−ε1/ε2_at_633_nm": 0.46, "colour_CIELAB": {"L*": 89, "a*": 2, "b*": -4, "C*": 4}, "sunlight_absorbed_by_an_opaque_piece_percent": 25, "daylight_through_a_10_nm_film_percent": 8, "width_of_hyperbolic_range_eV": 0.0, "absorption_of_a_small_sphere_in_water_um2_per_um3": {"400 to 700 nm": 5.6, "700 to 1350 nm": 2.2}, "mean_interband_ε2_from_800_to_2500_nm": 45}, "ground_state": {"method": "r²SCAN", "program": "dft", "energy_above_hull_meV_per_atom": 52, "magnetic_order": "none"}, "notes_on_the_results": {"notes": ["The free electrons' plasma energy is 7.27 eV (5.8 across c and 9.6 along c). The plasmon is given for light polarised along c, where the crystal conducts best. With the transitions between bands, the lowest plasmon lies at 15.85 eV, where that polarisation's ε₁ rises through zero and ε₂, with the free electrons' part, is 0.30.", "Up to 8 eV, the mean ε₂ of the transitions between bands has a local peak of 59 at 1.6 eV. For light polarised along c, the ε₂ of the transitions between bands is already over 1 at 0.3 eV, the lowest energy that is looked at, so no onset is given. A clear window, in which it stays under 1 just above the plasmon, is looked for only where the plasmon lies under 5 eV.", "At 633 nm, by axis, ε is −13 + 51i across c and −34 + 27i along c. Depending on the polarisation, it reflects 71% across c and 82% along c, a contrast of 11 points.", "The absorption of a small sphere of it in water has no strong, clear peak between 0.5 and 5 eV, but rises to 49 μm² per μm³ by 5 eV. The sphere's plasmon needs ε₁ near −3.5 and a small ε₂.", "From 0.92 eV to 1.71 eV, ε₁ is negative for one polarisation and positive for another. But to count as hyperbolic it has to be larger in size than ε₂ in both, and no such range is 0.05 eV wide. Within that stretch it comes nearest at 1.05 eV, where ε is 19 + 37i across c and −62 + 67i along c."]}, "run_times": {"this_property": ["r²SCAN single point with independent-particle optics (9 atoms, 637 k-points, 80 bands, k·p interpolation between the k-points): 62 s on 4 vCPUs (Intel Xeon)."]}}